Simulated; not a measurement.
{"formula": "MgTi2O4", "space_group": "P1", "property": "band gap and magnetic moments under pressure", "method": {"name": "r²SCAN+U (U = 1.4 eV on Ti), from cells of slightly less and more volume with the shape and atoms relaxed, at 0 K", "program": "dft", "known_error": "In our tests of r²SCAN on nine mostly stiff crystals without moments, the gap's dE/d ln V was on average 1.0 eV from the measured one and its dE/dP 7 meV per GPa, though a soft crystal's error per GPa can be many times that, and those tests say nothing of a magnet's slopes."}, "notes": ["The remaining notes are on the crystal's structure and ground state.", "r²SCAN+U can choose the wrong magnetic order, or give one to a crystal that really has none.", "A U can give moments to a compound with one d electron that really has none, as it does the metal SrVO₃, and VO₂, whose ions really pair.", "With a U, an order of the d orbitals can distort a crystal far more than it really does."], "values": {"gap_slope_with_pressure_meV_per_GPa": -8.1, "gap_slope_with_log_volume_eV": 1.35, "least_direct_gap_slope_with_log_volume_eV": 1.14, "log_moment_slope_with_log_volume": 0.29, "hydrostatic_bulk_modulus_GPa": 167}, "structure": {"cell": {"a": 5.978, "b": 6.022, "c": 6.052, "alpha": 60.43, "beta": 60.41, "gamma": 89.93}, "sites": [["Mg", "1a", 0, 0, 0], ["Mg", "1a", 0.3772, 0.1293, 0.247], ["Ti", "1a", 0.372, 0.6332, 0.7438], ["Ti", "1a", 0.3775, 0.6328, 0.2515], ["Ti", "1a", 0.7534, 0.2597, 0.4931], ["Ti", "1a", 0.8859, 0.6341, 0.7364], ["O", "1a", 0.1169, 0.8628, 0.2843], ["O", "1a", 0.1356, 0.3965, 0.7301], ["O", "1a", 0.1462, 0.8704, 0.7291], ["O", "1a", 0.1522, 0.3976, 0.2297], ["O", "1a", 0.5986, 0.8616, 0.2626], ["O", "1a", 0.6088, 0.3853, 0.7651], ["O", "1a", 0.6186, 0.8668, 0.7636], ["O", "1a", 0.6399, 0.3967, 0.2085]], "relaxed_in": "r²SCAN+U (U = 1.4 eV on Ti)", "starting_structure": "a calculated one from the Materials Project"}, "ground_state": {"method": "r²SCAN+U", "program": "dft", "energy_above_hull_meV_per_atom": 32, "band_gap_eV": 1.21, "magnetic_order": "antiferromagnetic"}, "notes_on_the_results": {"notes": ["With 2% less and more volume (steps of 0.02 in ln V), and the shape and atoms relaxed, in the same magnetic order, the pressure changes by +3.47 and −3.21 GPa, which is a bulk modulus of 167 GPa. Each 1% of volume changes a by 0.39%, b by 0.34% and c by 0.32%, and the angles too.", "The r²SCAN+U gap changes by −28 meV when squeezed and by +26 meV when stretched, so dE/d ln V is 1.35 eV and dE/dP is −8.1 meV per GPa.", "The least direct gap changes by −25 meV when squeezed and by +21 meV when stretched, so its dE/d ln V is 1.14 eV and its dE/dP is −6.9 meV per GPa.", "The integral of the spin density's size, which is 0.29 μB per atom, changes by −0.58% when squeezed and by +0.57% when stretched, so d ln m/d ln V is 0.29.", "The remaining notes are on the crystal's structure and ground state.", "The crystal's relaxation began in space group R3m with 14 atoms in the primitive cell, and didn't keep that symmetry.", "The crystal lies 32 meV per atom above another structure of this formula, one from the Materials Project in space group P4_1."]}, "run_times": {"this_property": ["r²SCAN+U relaxation in a fixed cell, 9 runs (28 atoms, 126 k-points, spin-polarised): from 51 s (1 step) to 3.3 min (6 steps) on 16 vCPUs (AMD EPYC), summing to 19 min.", "r²SCAN+U single point with band energies, 3 runs (28 atoms, 126 k-points, bands at 95 k-points, spin-polarised): 66 to 77 s each on 16 vCPUs (AMD EPYC), summing to 3.6 min.", "Together these used 6.0 vCPU-hours."]}}